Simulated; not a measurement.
{"subject": "A step of wet etching: the Si–Si bond of SiH(OH)–SiH₂ in the ring SiH(OH)(SiH₂)₄, attacked in water by peracetic acid, as an oxidant, with 3 further water molecules", "context": "The cluster is a free molecule that stands for one site of amorphous silicon, with no lattice to hold it. The etchant is met in mixtures of HF, H₂O₂ and acetic acid. Clusters and etchants are crossed systematically, so this needn't be a workable etch, and one step's rate isn't a film's etch rate.", "cluster_smiles": "O[SiH:1]1[SiH2][SiH2][SiH2][SiH2:2]1", "etchant_smiles": "[OH:3][O:4]C(C)=O", "numbered_atoms": "1 is the centre, 2 leaves it, and 3 or an atom like it attacks, and parts from 4. Protons on N, O, S and halogens are free to move, so the names are of the starting forms.", "total_charge": 0, "method": {"search": "A learned potential (OrbMol-v2), with a correction for the solvent that we fitted to DFT, searched at random for the complexes, intermediates and saddles, with protons passing directly or by way of the other molecules. It kept only paths on which the named etchant breaks the named bond, though a water may bind the centre too, and which leave the cluster's other bonds whole. So an attack by another of the molecules, on another bond or on a capping group may be faster. Most of that search ran on a quicker network that we taught to copy the potential, which then refined the lowest. All structures are closed shells, so no path by way of radicals, or of the solid's own electrons and holes, was searched.", "structures_and_vibrations": "B3LYP-D4 in PySCF, in a C-PCM continuum of water with SMD's radii (but at least 2 Å for metals), then converged the lowest candidates, followed each saddle downhill to both its ends by relaxations in short steps, and gave the vibrations, by differences of its forces. Its basis is def2-SVP on H to F, and def2-TZVP on heavier atoms without the main groups' f functions, with diffuse functions on N, chalcogens and halogens. Every structure, vibration and energy here is from DFT or beyond. ", "energies": "Final energies are single points by PySCF, in the def2-TZVPD basis with density fitting, in SMD's continuum of water at 25 °C, with SMD18's radii for Br and I and at least 2 Å for each metal. Elements past Kr have def2's scalar-relativistic core potentials, and there is no other relativity, no spin–orbit coupling and no counterpoise correction. The second continuum is C-PCM, with 1.2 times the van der Waals radii (1.32 Å for H, and at least 2.4 Å for metals) and no surface tensions. The values in a vacuum are on the same structures. There most ions with two or more negative charges don't bind their last electrons, which only the basis holds in. CCSD(T) is a composite estimate of its basis limit in a vacuum, with ωB97M-V's solvation energy added: Hartree–Fock in quadruple zeta, MP2's correlation extrapolated from triple and quadruple zeta (both by PySCF), and Psi4's DLPNO-CCSD(T) less its local MP2 in triple zeta, with its normal cut-offs, but for a tight one on pairs and looser ones on triples. The bases are jun-cc-pV(n+d)Z for H, B to F and Al to Cl, cc-pwCVnZ for the d block, and aug-cc-pwCVnZ less its highest diffuse shell for the heavier p block, with core potentials from Cu on. The d block's outer cores and the heavier p block's d shells are correlated, and other cores are frozen. On 14 small reactions of ours, the local approximation was 0.014 eV (0.6% of their mean size) from canonical CCSD(T) on average, and at most 0.04 eV (3%), and bound every complex a little too weakly.", "charges_and_bond_orders": "Charges, Wiberg's bond orders (both in intrinsic atomic orbitals) and frontier levels are ωB97M-V's in SMD. Atoms are numbered by their lines in that point's own structure, and angles are in degrees.", "free_energies": "A free energy adds to each method's energy the zero-point and thermal terms of a rigid rotor and harmonic oscillator, with Grimme's free-rotor entropy for soft modes, at 1 mol/L. Each state is the lowest arrangement that was found for it, with no symmetry number or entropy of conformers, so values are for one bond. Changes of conformer and of hydrogen bonds, the moves of protons away from an intermediate's centre or within the reactants' and products' complexes, and a metal's uptake of water are all taken to be fast.", "barriers_and_rates": "The barrier is the largest rise in free energy along the path, from the separate reactants, their complex, or any intermediate that is reached before that rise's top. B3LYP-D4, with estimated thermal terms, judges which minima off the path are so reached. But where such a minimum seemed deep enough to raise the barrier, and its way in lay within about 30 kJ/mol of that top, ωB97M-V at 25 °C settles it for all methods. Every method's barrier is along the path that is lowest by ωB97M-V, which needn't be its own lowest. Rates are Eyring's, with no tunnelling or recrossing. The continuum is that of pure water at 25 °C at every temperature, which is a rough stand-in for a hot or concentrated bath, and its own entropy is counted in the energy. Bringing molecules together costs a gas's entropy here, so a barrier from the separate reactants probably grows too fast with temperature, by roughly 15 kJ/mol in 100 K, and these rates give no reliable activation energy."}, "known_errors": "These calculations missed their check against measurements, in every method. On 31 measured rates of molecules in water, ωB97M-V's barriers are 13 kJ/mol (17%) off on average, which is over a hundredfold in rate. It orders 49 of 53 clearly different pairs of molecules' rates rightly, but its differences are about as far off as the measured ones are large. Against 19 etch rates of Si, Ge and their compounds, each taken as one site's barrier, it's 27 kJ/mol (30%) off, and orders only 16 of 21 clear pairs rightly, so it doesn't predict selectivities. Its 22 activation energies are 30 kJ/mol (51%) too low on average. No molecule tested an oxidation, fluoride's attack on Si, or any bond of Si or Ge but Si–O, and nothing tested HfO₂, ZrO₂, a low-k film or any III–V compound but AlN. For Si–Si and Si–H bonds, ωB97M-V's barriers are 4 kJ/mol (5%) off on average against five etch rates of silicon, in baths with no oxidant. In our oxidations by peroxides, ωB97M-V is on average 14 kJ/mol (about 12% of the barrier) above CCSD(T) at 100 highest saddles whose O–O is over 1.7 Å, by up to 49, but on average level with it at 292 shorter ones. So a barrier with a long O–O is probably too high, and its choice between two mechanisms with unlike O–O lengths is unreliable. The products' complex is the lowest oxidised form that was found, which may lie further steps beyond the last saddle. In our own tests, three new searches in place of the one, with an earlier and less thorough way of following them up, moved 102 barriers by 4 kJ/mol (6%) on average, 13 of them by over 10, and by at most 26. Converging and vibrating the structures again in a triple-zeta basis on every atom moved 21 smaller cases' barriers by 1.2 kJ/mol (1.4%) on average, and by at most 4. The forces leave out the grid's response. Adding it, on a finer grid, moved 34 structures' free energies by 0.3 kJ/mol on average (0.4% of a typical barrier), and by at most 3.", "separate_reactants": {"about": "The zero of every level is the cluster alone at 1 mol/L, and the etchant together with its waters at 1 mol/L, each in the continuum.", "cluster": {"centre": "Si2", "centre's_charge": 0.72, "centre's_neighbours": [{"atoms": "Si2–Si6", "group": "SiH₂(Si), which leaves", "length_ang": 2.358, "bond_order": 0.95, "charge": 0.17}, {"atoms": "Si2–O1", "group": "OH", "length_ang": 1.673, "bond_order": 0.75, "charge": -0.9, "hydrogen_bonds_accepted": 0, "angle_from_the_leaving_atom": 116}, {"atoms": "Si2–Si3", "group": "SiH₂(Si)", "length_ang": 2.361, "bond_order": 0.95, "charge": 0.16, "angle_from_the_leaving_atom": 103}, {"atoms": "Si2–H8", "group": "H", "length_ang": 1.486, "bond_order": 0.93, "charge": -0.14, "angle_from_the_leaving_atom": 109}], "highest_filled_eV": -8.908, "lowest_empty_eV": 0.419}, "etchant_with_its_waters": {"molecules": "C₂H₄O₃ + 3 H₂O", "highest_filled_eV": -11.032}}, "mechanism": "oxidation in several steps", "lowest_path_found": [{"point": "the reactants' complex", "molecules": "Si₅H₁₀O + C₂H₄O₃ + 3 H₂O", "free_energy_at_25_C_kJ_per_mol": {"ωB97M-V": 14.3, "PBE0-D3(BJ)": 18.1, "r²SCAN-D4": 14.5, "LC-ωPBE-D3(BJ)": 15.9, "ωB97M-V in C-PCM": 16.6}, "energy_without_thermal_terms_by_ωB97M-V_kJ_per_mol": -46.8, "centre": "Si2", "centre's_charge": 0.71, "centre's_neighbours": [{"atoms": "Si2–Si6", "group": "SiH₂(Si), which leaves", "length_ang": 2.369, "bond_order": 0.95, "charge": 0.17}, {"atoms": "Si2–O1", "group": "OH", "length_ang": 1.669, "bond_order": 0.75, "charge": -0.89, "hydrogen_bonds_accepted": 1, "angle_from_the_leaving_atom": 112}, {"atoms": "Si2–Si3", "group": "SiH₂(Si)", "length_ang": 2.366, "bond_order": 0.96, "charge": 0.17, "angle_from_the_leaving_atom": 107}, {"atoms": "Si2–H16", "group": "H", "length_ang": 1.491, "bond_order": 0.91, "charge": -0.15, "angle_from_the_leaving_atom": 109}]}, {"point": "saddle 1", "what": "Between the two ends of its descents, Si2–O7 forms.", "unstable_mode_per_cm": "51i", "that_mode_mostly_changes": ["Si2–O7"], "free_energy_at_25_C_kJ_per_mol": {"ωB97M-V": 74.8, "PBE0-D3(BJ)": 75.9, "r²SCAN-D4": 68.7, "LC-ωPBE-D3(BJ)": 77.4, "ωB97M-V in C-PCM": 78.3}, "energy_without_thermal_terms_by_ωB97M-V_kJ_per_mol": 3.1, "centre": "Si2", "centre's_charge": 0.73, "centre's_neighbours": [{"atoms": "Si2–Si6", "group": "SiH₂(Si), which leaves", "length_ang": 2.349, "bond_order": 0.94, "charge": 0.18}, {"atoms": "Si2–O1", "group": "OH", "length_ang": 1.716, "bond_order": 0.66, "charge": -0.83, "hydrogen_bonds_accepted": 1, "angle_from_the_leaving_atom": 121}, {"atoms": "Si2–Si3", "group": "SiH₂(Si)", "length_ang": 2.361, "bond_order": 0.94, "charge": 0.17, "angle_from_the_leaving_atom": 109}, {"atoms": "Si2–O7", "group": "O(O)", "length_ang": 2.185, "bond_order": 0.23, "charge": -0.53, "hydrogen_bonds_accepted": 1, "angle_from_the_leaving_atom": 81}, {"atoms": "Si2–H16", "group": "H", "length_ang": 1.523, "bond_order": 0.83, "charge": -0.23, "angle_from_the_leaving_atom": 102}]}, {"point": "intermediate 1", "what": "an adduct", "molecules": "Si₅C₂H₁₃O₄⁻ + H₃O⁺ + 2 H₂O", "free_energy_at_25_C_kJ_per_mol": {"ωB97M-V": 60.9, "PBE0-D3(BJ)": 61.6, "r²SCAN-D4": 53.0, "LC-ωPBE-D3(BJ)": 64.2, "ωB97M-V in C-PCM": 67.2}, "energy_without_thermal_terms_by_ωB97M-V_kJ_per_mol": -5.1, "centre": "Si2", "centre's_charge": 0.78, "centre's_neighbours": [{"atoms": "Si2–Si6", "group": "SiH₂(Si), which leaves", "length_ang": 2.365, "bond_order": 0.93, "charge": 0.16}, {"atoms": "Si2–O1", "group": "OH", "length_ang": 1.725, "bond_order": 0.63, "charge": -0.83, "hydrogen_bonds_accepted": 1, "angle_from_the_leaving_atom": 125}, {"atoms": "Si2–Si3", "group": "SiH₂(Si)", "length_ang": 2.358, "bond_order": 0.93, "charge": 0.15, "angle_from_the_leaving_atom": 109}, {"atoms": "Si2–O7", "group": "O(O)", "length_ang": 1.955, "bond_order": 0.34, "charge": -0.52, "hydrogen_bonds_accepted": 1, "angle_from_the_leaving_atom": 92}, {"atoms": "Si2–H16", "group": "H", "length_ang": 1.548, "bond_order": 0.78, "charge": -0.27, "angle_from_the_leaving_atom": 93}]}, {"point": "saddle 2", "what": "Between the two ends of its descents, Si6–O7 forms, Si2–Si6 breaks and O7–O8 breaks.", "unstable_mode_per_cm": "374i", "that_mode_mostly_changes": ["O7–O8", "Si6–O7"], "free_energy_at_25_C_kJ_per_mol": {"ωB97M-V": 77.0, "PBE0-D3(BJ)": 69.1, "r²SCAN-D4": 40.8, "LC-ωPBE-D3(BJ)": 93.5, "ωB97M-V in C-PCM": 83.0}, "energy_without_thermal_terms_by_ωB97M-V_kJ_per_mol": 11.3, "centre": "Si2", "centre's_charge": 0.86, "centre's_neighbours": [{"atoms": "Si2–Si6", "group": "SiH₂(Si), which leaves", "length_ang": 2.426, "bond_order": 0.78, "charge": 0.16}, {"atoms": "Si2–O1", "group": "OH", "length_ang": 1.727, "bond_order": 0.63, "charge": -0.84, "hydrogen_bonds_accepted": 1, "angle_from_the_leaving_atom": 133}, {"atoms": "Si2–Si3", "group": "SiH₂(Si)", "length_ang": 2.36, "bond_order": 0.92, "charge": 0.14, "angle_from_the_leaving_atom": 108}, {"atoms": "Si2–O7", "group": "O(O)", "length_ang": 1.796, "bond_order": 0.48, "charge": -0.53, "hydrogen_bonds_accepted": 1, "angle_from_the_leaving_atom": 77}, {"atoms": "Si2–H16", "group": "H", "length_ang": 1.539, "bond_order": 0.77, "charge": -0.26, "angle_from_the_leaving_atom": 88}], "other_changing_bonds": [{"atoms": "Si6–O7", "length_ang": 2.663, "bond_order": 0.12}, {"atoms": "O7–O8", "length_ang": 1.573, "bond_order": 0.81}]}, {"point": "the products' complex", "molecules": "Si₅H₁₀O₂ + C₂H₄O₂ + 3 H₂O", "free_energy_at_25_C_kJ_per_mol": {"ωB97M-V": -512.2, "PBE0-D3(BJ)": -489.3, "r²SCAN-D4": -495.7, "LC-ωPBE-D3(BJ)": -506.8, "ωB97M-V in C-PCM": -504.3}, "energy_without_thermal_terms_by_ωB97M-V_kJ_per_mol": -579.3, "centre": "Si2", "centre's_charge": 1.24, "centre's_neighbours": [{"atoms": "Si2–Si6", "group": "SiH₂(O)(Si), which leaves", "length_ang": 3.183, "bond_order": 0, "charge": 0.86}, {"atoms": "Si2–O1", "group": "OH", "length_ang": 1.65, "bond_order": 0.78, "charge": -0.89, "hydrogen_bonds_accepted": 1}, {"atoms": "Si2–Si3", "group": "SiH₂(Si)", "length_ang": 2.355, "bond_order": 0.92, "charge": 0.13}, {"atoms": "Si2–O7", "group": "O(Si)", "length_ang": 1.646, "bond_order": 0.71, "charge": -1.01, "hydrogen_bonds_accepted": 0}, {"atoms": "Si2–H16", "group": "H", "length_ang": 1.483, "bond_order": 0.88, "charge": -0.19}]}], "barrier": {"at_25_C_kJ_per_mol": {"ωB97M-V": 77.0, "PBE0-D3(BJ)": 75.9, "r²SCAN-D4": 68.7, "LC-ωPBE-D3(BJ)": 93.5, "ωB97M-V in C-PCM": 83.0}, "range_over_the_methods_kJ_per_mol": 24.8, "that_range_as_percent_of_ωB97M-V's_barrier": 32, "by_ωB97M-V_it_runs": "from the separate reactants to saddle 2", "its_parts_by_ωB97M-V_kJ_per_mol": {"energy_in_a_vacuum": 5.7, "the_continuum": 5.6, "zero_point_energy": 5.3, "thermal_enthalpy": -3.2, "minus_T_times_entropy": 63.7}, "the_same_rise_by_the_structures'_B3LYP-D4_kJ_per_mol": 69.4}, "rates": [{"celsius": 25, "barrier_by_ωB97M-V_kJ_per_mol": 77.0, "log10_of_the_rate_per_second_with_1_mol_per_L_of_etchant": {"ωB97M-V": -0.7, "PBE0-D3(BJ)": -0.5, "r²SCAN-D4": 0.8, "LC-ωPBE-D3(BJ)": -3.6, "ωB97M-V in C-PCM": -1.8}, "log10_of_the_dilute_rate_constant_from_the_separate_reactants_by_ωB97M-V_L_per_mol_s": -0.7}, {"celsius": 80, "barrier_by_ωB97M-V_kJ_per_mol": 88.8, "log10_of_the_rate_per_second_with_1_mol_per_L_of_etchant": {"ωB97M-V": -0.3, "PBE0-D3(BJ)": -0.2, "r²SCAN-D4": 0.9, "LC-ωPBE-D3(BJ)": -2.7, "ωB97M-V in C-PCM": -1.2}}], "net_reaction": {"about": "That bond's reaction with the neutral reagent, between separate molecules in the continuum with no explicit water, each at 1 mol/L but for water, which is pure. The path's own products may differ from these, as by taking up water. Against eight measured equilibria, ωB97M-V's net reactions are 28 kJ/mol (109%) too favourable for the four in which HF replaces a borate's OH, and 6 (47%) off on average for the rest.", "smiles": "CC(=O)OO + O[SiH]1[SiH2][SiH2][SiH2][SiH2]1 >> CC(=O)O + O[SiH]1O[SiH2][SiH2][SiH2][SiH2]1", "free_energy_at_25_C_kJ_per_mol": {"ωB97M-V": -528.2, "PBE0-D3(BJ)": -498.8, "r²SCAN-D4": -506.6, "LC-ωPBE-D3(BJ)": -519.5, "CCSD(T)": -532.8, "ωB97M-V in C-PCM": -528.2}, "energy_without_thermal_terms_by_ωB97M-V_kJ_per_mol": -538.9}, "other_saddles_or_held_points": {"about": "These are the structures' own B3LYP-D4 energies, with no thermal terms, above the reactants' complex. None is on the paths above.", "list": [{"between": ["the products' complex", "an adduct"], "is_a_saddle": true, "energy_kJ_per_mol": 64.6, "changing_bonds_ang": ["O–H 1.04", "Si–Si 2.44", "Si–O 2.60", "O–O 1.60", "O–H 1.50"]}, {"between": ["intermediate 1", "an adduct"], "is_a_saddle": true, "energy_kJ_per_mol": 69.8, "changing_bonds_ang": ["O–H 1.20", "O–H 1.22"]}, {"between": ["the reactants' complex", "the products' complex"], "is_a_saddle": true, "energy_kJ_per_mol": 73.0, "changing_bonds_ang": ["Si–Si 2.36", "Si–O 2.18", "Si–O 2.71", "O–O 1.45"]}]}, "starts_in_the_search": 7476, "series": ["SiH(OH) in a ring of SiH₂, in which what changes is the ring's size", "SiH(OH)–SiH₂ in the ring SiH(OH)(SiH₂)₄ with each etchant"], "structures_ang": {"the separate cluster": ["O -2.512 -1.367 1.590", "Si -0.971 -0.918 1.117", "Si -0.404 -1.498 -1.100", "Si 1.392 -0.067 -1.670", "Si 1.587 1.478 0.109", "Si -0.496 1.389 1.199", "H -3.261 -1.011 1.086", "H -0.074 -1.629 2.065", "H -0.056 -2.937 -1.262", "H -1.563 -1.199 -1.987", "H 1.082 0.646 -2.940", "H 2.658 -0.825 -1.863", "H 1.958 2.842 -0.355", "H 2.640 1.004 1.049", "H -0.473 1.961 2.572", "H -1.506 2.131 0.392"], "the reactants' complex": ["O -2.459 -0.383 -1.118", "Si -2.497 -0.189 0.540", "Si -1.595 1.885 1.234", "Si 0.258 1.452 2.626", "Si 0.468 -0.889 2.859", "Si -1.300 -1.893 1.669", "O 0.605 -0.173 -0.342", "O 1.976 0.201 -0.197", "C 2.272 1.360 -0.824", "C 3.677 1.776 -0.520", "O 1.479 1.974 -1.509", "O -1.844 -2.741 -2.351", "O 0.779 -2.156 -1.999", "O -0.934 1.141 -2.655", "H -1.879 0.221 -1.667", "H -3.932 -0.275 0.937", "H -2.622 2.649 1.999", "H -1.209 2.715 0.061", "H 0.042 2.078 3.961", "H 1.497 2.048 2.056", "H 1.788 -1.357 2.360", "H 0.392 -1.254 4.303", "H -2.207 -2.597 2.621", "H -0.789 -2.912 0.712", "H -0.107 1.375 -2.176", "H 4.120 2.226 -1.419", "H 3.633 2.542 0.271", "H 4.285 0.934 -0.165", "H -0.155 -2.463 -2.147", "H -2.162 -1.932 -1.878", "H 0.675 -0.962 -0.982", "H 1.235 -2.908 -1.592", "H -2.139 -3.484 -1.802", "H -1.352 1.989 -2.866"], "saddle 1": ["O -2.007 -1.720 -0.408", "Si -2.033 -0.221 0.427", "Si -1.849 1.866 -0.663", "Si -0.769 3.303 0.872", "Si 0.046 1.976 2.646", "Si -1.196 -0.032 2.614", "O 0.086 -0.551 0.004", "O 0.864 0.627 -0.212", "C 1.444 0.668 -1.409", "C 2.248 1.916 -1.598", "O 1.314 -0.208 -2.257", "O 1.106 -4.115 -1.047", "O 1.685 -2.439 0.965", "O -0.266 -2.301 -2.189", "H -2.875 -2.149 -0.469", "H -3.537 -0.228 0.668", "H -3.205 2.404 -0.975", "H -1.100 1.828 -1.949", "H -1.746 4.293 1.413", "H 0.328 4.079 0.229", "H 1.501 1.715 2.468", "H -0.110 2.691 3.946", "H -2.278 0.081 3.639", "H -0.347 -1.190 3.013", "H -0.997 -2.097 -1.495", "H 2.423 2.435 -0.647", "H 3.200 1.660 -2.082", "H 1.685 2.581 -2.273", "H 1.395 -3.587 -0.250", "H 0.298 -3.074 -1.789", "H 1.088 -1.697 0.658", "H 1.352 -2.683 1.842", "H 1.920 -4.347 -1.521", "H 0.331 -1.484 -2.167"], "intermediate 1": ["O -2.048 -1.718 -0.314", "Si -1.398 -0.490 0.708", "Si -1.584 1.832 0.342", "Si -1.100 2.700 2.481", "Si 0.577 1.282 3.329", "Si -0.006 -0.878 2.580", "O 0.096 -0.711 -0.532", "O 1.118 0.195 -0.114", "C 1.661 0.891 -1.122", "C 2.690 1.854 -0.614", "O 1.342 0.756 -2.291", "O -1.103 -2.778 -2.421", "O 1.173 -3.071 -1.236", "O -0.544 -0.660 -3.718", "H -2.936 -2.001 -0.049", "H -2.683 -0.463 1.572", "H -2.972 2.215 -0.052", "H -0.672 2.473 -0.649", "H -2.304 2.595 3.355", "H -0.690 4.133 2.470", "H 1.878 1.673 2.716", "H 0.735 1.402 4.808", "H -0.743 -1.580 3.672", "H 1.235 -1.668 2.325", "H 0.113 -0.186 -3.152", "H 3.589 1.780 -1.243", "H 2.278 2.870 -0.720", "H 2.938 1.672 0.438", "H -0.201 -3.079 -2.057", "H -1.555 -2.372 -1.586", "H 0.911 -2.209 -0.817", "H 1.199 -3.717 -0.513", "H -0.886 -1.960 -3.017", "H -0.109 -0.783 -4.576"], "saddle 2": ["O 1.783 1.110 -1.207", "Si 0.205 0.488 -1.534", "Si 0.020 -1.783 -2.150", "Si -2.303 -2.184 -2.121", "Si -3.238 -0.086 -2.613", "Si -2.029 1.374 -1.209", "O -0.088 0.243 0.220", "O 1.069 -0.507 0.978", "C 0.652 -1.234 2.001", "C -0.812 -1.448 2.212", "O 1.535 -1.694 2.728", "O 0.326 2.314 1.983", "O 3.740 0.039 2.366", "O 2.690 1.977 1.021", "H 2.225 1.484 -1.984", "H 0.177 1.104 -2.945", "H 0.701 -2.736 -1.226", "H 0.543 -2.056 -3.521", "H -2.706 -2.549 -0.732", "H -2.765 -3.279 -3.022", "H -4.713 -0.023 -2.412", "H -2.967 0.242 -4.042", "H -2.091 2.775 -1.725", "H -2.696 1.379 0.124", "H 2.390 1.600 0.110", "H -1.294 -0.485 2.439", "H -1.274 -1.832 1.292", "H -0.962 -2.146 3.043", "H -0.101 3.154 1.750", "H -0.037 1.647 1.352", "H 4.063 0.317 3.238", "H 3.039 -0.631 2.545", "H 1.807 2.211 1.483", "H 3.114 1.213 1.558"], "the products' complex": ["O 1.841 1.317 -1.583", "Si 0.203 1.325 -1.781", "Si -0.625 -0.714 -2.619", "Si -2.917 -0.787 -2.110", "Si -3.114 -0.349 0.191", "Si -1.866 1.601 0.623", "O -0.513 1.611 -0.327", "O 1.240 -0.790 1.470", "C 0.346 -1.590 2.037", "C 0.179 -2.897 1.319", "O -0.274 -1.266 3.042", "O 2.890 -0.979 -0.750", "O 1.640 1.512 2.574", "O 2.820 2.849 0.530", "H 2.270 0.453 -1.315", "H -0.086 2.479 -2.666", "H 0.060 -1.845 -1.935", "H -0.372 -0.830 -4.082", "H -3.538 -2.087 -2.487", "H -3.611 0.294 -2.864", "H -2.569 -1.501 0.956", "H -4.533 -0.146 0.597", "H -2.686 2.801 0.307", "H -1.421 1.703 2.035", "H 2.549 3.772 0.416", "H -0.155 -2.701 0.288", "H 1.151 -3.411 1.256", "H -0.552 -3.531 1.835", "H 2.319 -1.083 0.042", "H 2.646 -1.711 -1.337", "H 1.345 0.105 1.954", "H 0.804 1.947 2.801", "H 2.042 2.066 1.854", "H 2.489 2.383 -0.273"]}, "run_times": ["search by a learned potential (OrbMol-v2) plus a model of solvation (34 atoms): 953 s on 32 vCPUs (AMD EPYC).", "convergence of saddles, with the descents to their ends, by B3LYP-D4 in C-PCM water, in PySCF, 5 runs (34 atoms): 757 to 1,538 s each on 16 vCPUs (AMD EPYC).", "relaxation of the lowest candidates by B3LYP-D4 in C-PCM water, in PySCF, 4 runs (34 atoms): 80 to 916 s each on 16 vCPUs (AMD EPYC, Intel Xeon).", "vibrations by B3LYP-D4 in C-PCM water, in PySCF, 5 runs (34 atoms): 1,102 to 1,790 s each on 32 vCPUs (AMD EPYC, Intel Xeon).", "def2-TZVPD single points in PySCF, in four functionals in SMD water, and in ωB97M-V also in C-PCM and a vacuum, 6 runs (34 atoms): 968 to 1,258 s each on 8 vCPUs (AMD EPYC, Intel Xeon).", "search by a learned potential (OrbMol-v2) plus a model of solvation, 3 runs (16 to 18 atoms): 167 to 634 s each on 16 vCPUs (AMD EPYC).", "relaxation of the lowest candidates by B3LYP-D4 in C-PCM water, in PySCF, 2 runs (16 to 17 atoms): 203 to 217 s each on 8 vCPUs (AMD EPYC).", "vibrations by B3LYP-D4 in C-PCM water, in PySCF, 3 runs (16 to 18 atoms): 179 to 214 s each on 16 vCPUs (AMD EPYC).", "relaxation of the lowest candidates by B3LYP-D4 in C-PCM water, in PySCF, 3 runs (8 to 18 atoms): 30 to 246 s each on 4 vCPUs (AMD EPYC).", "search by a learned potential (OrbMol-v2) plus a model of solvation, 2 runs (8 to 9 atoms): 22 to 279 s each on 4 vCPUs (AMD EPYC).", "vibrations by B3LYP-D4 in C-PCM water, in PySCF, 2 runs (8 to 9 atoms): 50 to 58 s each on 4 vCPUs (AMD EPYC).", "def2-TZVPD single points in PySCF, in four functionals in SMD water, and in ωB97M-V also in C-PCM and a vacuum, 5 runs (8 to 18 atoms): 44 to 325 s each on 4 vCPUs (AMD EPYC)."]}